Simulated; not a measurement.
{"formula": "Se2S", "space_group": "C2", "property": "surface energy and band edges", "of": {"face": "(1 0 0)", "termination": "Se, with S at 0.84 Å beneath it as cut"}, "method": {"name": "r²SCAN+rVV10 on a slab, with HSE06 for the band edges that are marked so", "program": "dft", "known_error": "In our tests on ten faces, ionisation energies were on average 0.4 eV off in HSE06 and 0.8 in r²SCAN, and up to 1.1 and 1.7 too low (MgO), and seven faces' affinities 0.3 and 0.4 eV off on average, and up to 0.9 and 1.2; the surface energy is untested."}, "notes": ["Layers, chains or molecules can stay where the learned potential left them, with forces under the limit, so the outer atoms' moves are unsure.", "The cut breaks no bond between nearest neighbours.", "The slab is bare and stoichiometric. A learned potential (PET-OMat) chose its cut and starting positions, from which r²SCAN+rVV10 relaxed it, with its middle held. A reconstruction may have been missed.", "The remaining notes are on the crystal's structure and ground state.", "The gap in r²SCAN+rVV10 is typically 20 to 30% too narrow, by our tests."], "structure": {"cell": {"a": 7.288, "b": 4.448, "c": 4.824, "beta": 90.69}, "sites": [["Se", "4c", 0.1148, 0, 0.3256], ["S", "2a", 0, 0.6933, 0]], "relaxed_in": "r²SCAN+rVV10", "starting_structure": "a calculated one from the Alexandria database", "slab": {"atoms": 18, "thickness_A": 21.9, "surface_cell": {"a": 4.82, "b": 4.45, "gamma": 90.0}}}, "values": {"surface_energy_J_per_m2": 0.18, "ionisation_energy_eV": 5.3, "electron_affinity_eV": 3.85, "ionisation_energy_hse06_eV": 5.57, "electron_affinity_hse06_eV": 3.52, "gap_at_face_eV": 1.45, "tensile_surface_stress_averaged_over_directions_N_per_m": 0.3, "outer_atoms_move_out_from_slab_middle_A": {"Se": 0.01}}, "ground_state": {"method": "r²SCAN+rVV10", "program": "dft", "energy_above_hull_meV_per_atom": 35, "magnetic_order": "none"}, "run_times": {"this_property": ["The learned potential PET-OMat, first guess at the structure, which DFT may not use (3 atoms): 10 s on 4 vCPUs (AMD EPYC).", "The learned potential PET-OMat, screening and relaxations of candidate slabs, 5 runs (at most 128 atoms): from 20 s (1 face) to 2.4 min (12 faces) on 16 vCPUs (AMD EPYC), summing to 5.2 min.", "r²SCAN+rVV10 single point, 12 runs: from 10 s (18 atoms, 25 k-points, cell with vacuum) to 89 s (42 atoms, 63 k-points, cell with vacuum) on 16 vCPUs (AMD EPYC), summing to 6.5 min.", "r²SCAN+rVV10 single point, 8 runs: from 7 s (3 atoms, 175 k-points) to 21 s (18 atoms, 25 k-points, cell with vacuum) on 4 vCPUs (AMD EPYC), summing to 88 s.", "r²SCAN+rVV10 relaxation in a fixed cell, 4 runs (cell with vacuum): from 8 s (12 atoms, 16 k-points, 5 steps) to 41 s (42 atoms, 6 k-points, 7 steps) on 16 vCPUs (AMD EPYC), summing to 93 s.", "r²SCAN+rVV10 single point with band energies, 2 runs (cell with vacuum): 21 s (18 atoms, 25 k-points, bands at 33 k-points) and 92 s (42 atoms, 20 k-points, bands at 20 k-points) on 16 vCPUs (AMD EPYC).", "r²SCAN+rVV10 single point with band energies, 2 runs (3 atoms, bands at 1 k-point): 5 s (90 k-points) and 7 s (180 k-points) on 4 vCPUs (AMD EPYC).", "HSE06 single point with band energies (3 atoms, 180 k-points, bands at 7 k-points): 19 s on 16 vCPUs (AMD EPYC).", "HSE06 single point, 2 runs (cell with vacuum): 14 s (12 atoms, 9 k-points) and 64 s (30 atoms, 6 k-points) on 16 vCPUs (AMD EPYC).", "Together these used 4.6 vCPU-hours.", "These runs were for 5 cuts of its faces together."]}}